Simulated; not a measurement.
{"formula": "Ba5Sr2Ca", "space_group": "Pmc2_1", "property": "orbital make-up of the electronic states", "method": {"name": "r²SCAN, with Löwdin's projections of the states", "program": "our DFT code", "known_error": "In our tests on 61 crystals, our DFT code and VASP agreed within 0.05 eV on a centre and 1 point on a share nine times in ten, but another choice of orbitals often changes a share by 10 to 60% of itself, and typically moves a centre by 0.1 eV, or by 0.3 for an early metal's d and 0.7 for a metal's p."}, "notes": ["Our DFT code projects the states on free atoms' orbitals, made orthogonal by Löwdin's method, and our own script averages over energy, so counts and shares are approximate.", "A shell's centre is the mean energy of the middle 80% of its filled states, over all its element's atoms, and its marks are the means around their 10% and 90% points. Its count includes its share of the bonds, so a formally empty shell has one too.", "Energies are from the Fermi level, and states are counted down to −17 eV. A shell may have gaps between its marks, so its centre is a mean and needn't be a level. Weight in a distant band can pull a mark far out, and the centre too.", "Densities of states are of both spins, and are converged to about 5%, except beside narrow peaks and in dips. Those at the Fermi level are averaged over about 0.1 eV, so beside a steep edge they take in its tail.", "The rest of the states lies in shells that aren't named, such as most elements' outer s, or in no orbital, as between the atoms. Most metals' empty p shells aren't projected on, so their neighbours' counts and shares take in part of that weight.", "The empty d shells of Ba, Sr and Ca are projected on for the shares, and not for the counts.", "The d shells of Ba, Sr and Ca are wide enough to take in part of the neighbours' states, so their weight at the Fermi level can be too high.", "These states are calculated without spin–orbit coupling, which would split Ba 5p."], "caution": "The crystal's structure or ground state is in some doubt; see the notes after the results.", "structure": {"cell": {"a": 6.765, "b": 16.876, "c": 8.594}, "sites": [["Ba", "2a", 0, 0.0038, 0], ["Ba", "2a", 0, 0.2488, 0.3886], ["Ba", "2a", 0, 0.492, 0.8131], ["Ba", "2b", 0.5, 0.1308, 0.7248], ["Ba", "2b", 0.5, 0.3695, 0.0794], ["Sr", "2b", 0.5, 0.1254, 0.2221], ["Sr", "2b", 0.5, 0.3711, 0.582], ["Ca", "2a", 0, 0.2478, 0.8929]], "relaxed_in": "r²SCAN", "starting_structure": "a calculated one from the Alexandria database"}, "values": {"filled_shells": {"Ba 5p": {"electrons_per_atom": 6.0, "centre_eV": -14.67, "lower_mark_eV": -14.8, "upper_mark_eV": -14.6}}, "states_at_the_fermi_level_per_eV_per_atom": 1.03, "mean_states_per_eV_per_atom_in_ranges_from_the_fermi_level": {"−1.5 to 0 eV": 1.0, "−0.3 to 0 eV": 1.18, "0 to 0.3 eV": 1.1, "0 to 1.5 eV": 1.84}, "shares_at_the_fermi_level_percent": {"Ba 5d": 61, "Sr 4d": 18, "Ca 3d": 4, "the rest": 16}, "states_at_the_fermi_level_per_eV_per_atom_of_its_element": {"Ba 5d": 1.0, "Sr 4d": 0.76, "Ca 3d": 0.36}}, "ground_state": {"method": "r²SCAN", "program": "our DFT code", "energy_above_hull_meV_per_atom": 25, "magnetic_order": "antiferromagnetic", "kind_of_order_is_decided_in_this_method": false}, "notes_on_the_results": {"notes": ["Within 1.5 eV of the Fermi level the density of states, per eV and atom and averaged over about 0.1 eV, is highest (2.56) at +1.10 eV. Within 1.5 eV of the Fermi level it is lowest (0.62) at the lower end of that range.", "The remaining notes are on the crystal's structure and ground state.", "The crystal's relaxation began in space group Pbam with 16 atoms in the primitive cell, and didn't keep that symmetry.", "The magnetic order is undecided, since the lowest states are too close to rank with confidence. Only some starts reach its moments, and DFT often gives such a metal moments that the real one lacks, so this one's may not be real."]}, "run_times": {"this_property": ["Our DFT code, r²SCAN single point with density of states, with its SCF unconverged, 2 runs (32 atoms, 36 k-points, 288-point k-mesh for the density of states, spin-polarised): 27 to 30 min each on 16 vCPUs (AMD EPYC).", "Our DFT code, r²SCAN single point with density of states, 2 runs (32 atoms, 36 k-points, 288-point k-mesh for the density of states, spin-polarised): 27 min each on 32 vCPUs (AMD EPYC).", "Together these used 44 vCPU-hours.", "Of these, the runs added for the analysis of the shells (methods run: r²SCAN) used 22 vCPU-hours.", "Of these, the runs added for the analysis of the Fermi level (methods run: r²SCAN) used 21 vCPU-hours.", "A calculation may also rest on runs that weren't added for it."]}}